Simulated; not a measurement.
{"formula": "Cd5TeSe4", "space_group": "P3m1", "property": "Seebeck coefficient against doping and temperature", "of": {"carriers": "holes"}, "method": {"name": "Boltzmann equation at a constant relaxation time, on HSE06's bands with spin–orbit coupling, as our own script fitted them to its levels and r²SCAN's", "program": "The DFT code and BoltzTraP2 26.3.1", "known_error": "In our tests on 16 doped crystals with gaps under 1 eV in r²SCAN, it missed 66 measured coefficients by 20 μV/K in the median, and nine in ten by under 70. Our checks add no k-points between the lines that a note describes, so a value can occasionally be off by several times what they show, above all where many bands cross near an edge, as in a supercell."}, "notes": ["Each mass is that of one parabolic band with as many holes and the same conductivity or Seebeck coefficient. Those are of the holes alone, and count the undoped crystal's own among them.", "While one sign of carrier conducts, the coefficient depends on how the relaxation time changes with energy, and not on its length. The second set of values has scattering in proportion to the density of states, which in doped crystals missed measurements by more, nearly always falling short, and sometimes had the wrong sign.", "The highest power factor is sought among the dopings of 10¹⁷ to 10²¹ per cm³ that give the coefficient the carriers' own sign, and leave the Fermi level within 0.5 eV of the gap.", "Doping only moves the Fermi level in the static crystal's bands, which is crude at 10²¹ per cm³. Phonon drag and polarons are left out, and whether the crystal can be so doped or so heated isn't calculated.", "The remaining notes are on the crystal's structure and ground state.", "The ground state's band edges weren't searched for again with spin–orbit coupling, so its gap with that may be too wide. The ground state's two gaps alone don't show whether spin–orbit coupling has inverted the bands.", "With spin–orbit coupling a gap in r²SCAN+rVV10 is usually too narrow, unless the bands are inverted, so it needn't be nearer the real one than the gap without."], "caution": "Some of these results are doubtful; see the notes after them.", "values": {"net_doping_per_cm3": [1e+18, 1e+19, 1e+20, 1e+21], "seebeck_coefficient_microvolt_per_K": {"300 K": [332, 142, 43, null], "600 K": [415, 226, 82, null], "900 K": [242, 279, 118, null]}, "seebeck_coefficient_with_scattering_by_density_of_states_microvolt_per_K": {"300 K": [312, 114, 15, null], "600 K": [360, 174, 31, null], "900 K": [-86, 207, 56, null]}, "seebeck_coefficient_by_axis_microvolt_per_K": {"a": {"300 K": [332, 142, 43, null], "600 K": [416, 226, 82, null], "900 K": [296, 280, 118, null]}, "c": {"300 K": [null, null, null, null], "600 K": [null, null, null, null], "900 K": [-534, null, null, null]}}, "conductivity_over_relaxation_time_1e18_per_ohm_m_s": {"300 K": [0.077, 0.72, 4.7, null], "600 K": [0.064, 0.61, 4.4, null], "900 K": [0.074, 0.51, 4.0, null]}, "conductivity_over_relaxation_time_by_axis_1e18_per_ohm_m_s": {"a": {"300 K": [0.12, 1.1, 7.0, null], "600 K": [0.096, 0.91, 6.5, null], "900 K": [0.1, 0.77, 6.0, null]}, "c": {"300 K": [null, null, null, null], "600 K": [null, null, null, null], "900 K": [0.014, null, null, null]}}, "undoped_seebeck_coefficient_microvolt_per_K": {"300 K": -518, "600 K": -295, "900 K": -219}, "undoped_seebeck_coefficient_with_scattering_by_density_of_states_microvolt_per_K": {"300 K": -903, "600 K": -476, "900 K": -337}, "undoped_seebeck_coefficient_by_axis_microvolt_per_K": {"a": {"300 K": -316, "600 K": -196, "900 K": -158}, "c": {"300 K": -1092, "600 K": -598, "900 K": -430}}, "undoped_conductivity_over_relaxation_time_1e18_per_ohm_m_s": {"300 K": 1.1e-05, "600 K": 0.0069, "900 K": 0.073}, "undoped_conductivity_over_relaxation_time_by_axis_1e18_per_ohm_m_s": {"a": {"300 K": 1.2e-05, "600 K": 0.0077, "900 K": 0.085}, "c": {"300 K": 8.3e-06, "600 K": 0.0051, "900 K": 0.049}}, "undoped_carriers_of_each_sign_per_cm3": {"300 K": 34000000000000.0, "600 K": 2.5e+16, "900 K": 3.1e+17}, "fermi_level_below_the_valence_band_top_eV": {"300 K": [-0.05, 0.03, 0.21, null], "600 K": [-0.14, -0.01, 0.19, null], "900 K": [-0.26, -0.08, 0.17, null]}, "conductivity_mass_in_electron_masses": {"300 K": [0.36, 0.39, 0.6, null], "600 K": [0.44, 0.47, 0.65, null], "900 K": [0.53, 0.55, 0.7, null]}, "seebeck_mass_in_electron_masses": {"300 K": [0.28, 0.26, 0.31, null], "600 K": [0.28, 0.28, 0.31, null], "900 K": [0.29, 0.29, 0.32, null]}, "highest_power_factor_over_relaxation_time_1e10_W_per_m_K2_s": {"300 K": 1.5, "600 K": 3.6, "900 K": 5.9}, "doping_at_that_power_factor_per_cm3": {"300 K": 7e+18, "600 K": 3e+19, "900 K": 6e+19}, "seebeck_coefficient_at_that_power_factor_microvolt_per_K": {"300 K": 168, "600 K": 144, "900 K": 154}, "gap_of_these_bands_eV": 0.58}, "structure": {"cell": {"a": 4.374, "c": 35.711}, "sites": [["Cd", "1a", 0, 0, 0], ["Cd", "1a", 0, 0, 0.1949], ["Cd", "1a", 0, 0, 0.3898], ["Cd", "1a", 0, 0, 0.5847], ["Cd", "1a", 0, 0, 0.7922], ["Cd", "1b", "1/3", "2/3", 0.0975], ["Cd", "1b", "1/3", "2/3", 0.2923], ["Cd", "1b", "1/3", "2/3", 0.4872], ["Cd", "1b", "1/3", "2/3", 0.6817], ["Cd", "1b", "1/3", "2/3", 0.8895], ["Te", "1a", 0, 0, 0.7133], ["Te", "1a", 0, 0, 0.921], ["Se", "1a", 0, 0, 0.1207], ["Se", "1a", 0, 0, 0.3155], ["Se", "1a", 0, 0, 0.5104], ["Se", "1b", "1/3", "2/3", 0.0233], ["Se", "1b", "1/3", "2/3", 0.2181], ["Se", "1b", "1/3", "2/3", 0.413], ["Se", "1b", "1/3", "2/3", 0.6078], ["Se", "1b", "1/3", "2/3", 0.8156]], "relaxed_in": "r²SCAN+rVV10", "starting_structure": "a calculated one from the Alexandria database"}, "ground_state": {"method": "r²SCAN+rVV10", "program": "dft", "energy_above_hull_meV_per_atom": 12, "magnetic_order": "none"}, "notes_on_the_results": {"notes": ["The bands are r²SCAN's, corrected by a fit to HSE06's own levels at 34 k-points. Near the edges the fit misses a point that is left out of it by about 1 meV, on average.", "The bands have a gap of 0.58 eV, against a gap of 0.22 eV in r²SCAN with spin–orbit coupling. HSE06 was made self-consistent on a thin k-mesh, which can widen a narrow gap by about 0.05 eV.", "The sums count the calculated bands' states within 1.2 eV of the band edges, with BoltzTraP2's limit on the Fermi function's argument (fd._FD_XMAX) set to 60. For the second set, our script finds the mean squared velocity at each energy in bins of 0.005 meV, on up to eight randomly shifted k-meshes.", "BoltzTraP2 interpolated the bands from 209 k-points that symmetry leaves distinct, and misses further points near the edges by about 1 meV. The crystal's lattice planes lie up to 35.7 Å apart, so each k-point near a band edge was put on a line of 16 across the zone, at right angles to those planes. As a check, the sums were repeated with lines of half as many, and with a Fourier series that is smoother from one line to the next, each time with other random shifts. That changes the given tables of Seebeck coefficients and conductivities by 4% or less, with a coefficient's size taken as at least 86 μV/K and at most 500. Any that it changes by over 5%, or doesn't give, is null, as is an axis's coefficient wherever its conductivity is. So is any mass or power factor that rests on one, or itself changes by over 10%, or whose best doping isn't settled. The values along an axis are null wherever it conducts under 2% as well as the best, since the fit's errors of a few meV can exceed the bands' own dispersion along it.", "The undoped crystal's own electrons and holes change the coefficient by 10 μV/K or more up to 10¹⁸ per cm³ at 900 K, and the second set's often at heavier doping and lower temperature too. Those values hang on the gap, and on giving electrons and holes the same relaxation time.", "The undoped values hang on the gap, and the coefficient above all on the assumption that electrons and holes have the same relaxation time. At 300 and 600 K they hold only for a perfect crystal, since a real one's defects can outnumber so few carriers.", "A Seebeck coefficient is also null where the Fermi level would lie over 0.5 eV beyond the gap, which wasn't calculated.", "The values without an axis are for grains of all orientations side by side. It can conduct under 5% as well along c as it does at best, so the coefficient there is of little use, and a few carriers of the other sign can set it.", "The remaining notes are on the crystal's structure and ground state.", "In r²SCAN+rVV10, a gap as narrow as this crystal's is often half the real one, or less."]}, "run_times": {"this_property": ["r²SCAN single point, 2 runs (20 atoms): 15 s (27 k-points) and 1.8 min (144 k-points) on 4 vCPUs (AMD EPYC).", "r²SCAN single point with band energies, 2 runs (20 atoms, 49 k-points): 24 s (bands at 6 k-points) and 2.2 min (bands at 37 k-points) on 4 vCPUs.", "r²SCAN+SOC single point with band energies, 5 runs (20 atoms, 49 k-points): from 54 s (bands at 4 k-points) to 3.0 min (bands at 13 k-points) on 16 vCPUs, summing to 7.9 min.", "Gaussian-process model of a hybrid's correction to the bands, 3 runs: 1 s each on 4 vCPUs (AMD EPYC), summing to 3 s.", "HSE06+SOC single point with band energies, 5 runs (20 atoms, 16 k-points, bands at 6 k-points, light settings): 46 to 67 min each on 8 vCPUs (Intel Xeon), summing to 5.0 h.", "r²SCAN+SOC single point with band energies, 4 runs (20 atoms, 49 k-points): from 2.1 min (bands at 43 k-points) to 5.9 min (bands at 44 k-points) on 16 vCPUs (Intel Xeon), summing to 18 min.", "BoltzTraP2, band interpolation and Boltzmann transport, 3 runs (20 atoms, 22 bands): from 27 s (113 irreducible k-points) to 1.9 min (209 irreducible k-points) on 4 vCPUs (AMD EPYC), summing to 3.9 min.", "Together these used 47 vCPU-hours."]}}